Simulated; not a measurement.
{"formula": "NbMo4", "space_group": "C2/m", "property": "orbital make-up of the electronic states", "method": {"name": "r²SCAN, with Löwdin's projections of the states", "program": "our DFT code", "known_error": "In our tests on 61 crystals, our DFT code and VASP agreed within 0.05 eV on a centre and 1 point on a share nine times in ten, but another choice of orbitals often changes a share by 10 to 60% of itself, and typically moves a centre by 0.1 eV, or by 0.3 for an early metal's d and 0.7 for a metal's p."}, "notes": ["Our DFT code projects the states on free atoms' orbitals, made orthogonal by Löwdin's method, and our own script averages over energy, so counts and shares are approximate.", "A shell's centre is the mean energy of the middle 80% of its filled states, over all its element's atoms, and its marks are the means around their 10% and 90% points. Its count includes its share of the bonds, so a formally empty shell has one too.", "Energies are from the Fermi level, and states are counted down to −17 eV. A shell may have gaps between its marks, so its centre is a mean and needn't be a level. Weight in a distant band can pull a mark far out, and the centre too.", "Densities of states are of both spins, and are converged to about 5%, except beside narrow peaks and in dips. Those at the Fermi level are averaged over about 0.1 eV, so beside a steep edge they take in its tail.", "The rest of the states lies in shells that aren't named, such as most elements' outer s, or in no orbital, as between the atoms. Most metals' empty p shells aren't projected on, so their neighbours' counts and shares take in part of that weight."], "structure": {"cell": {"a": 13.07, "b": 4.491, "c": 2.76, "beta": 97.99}, "sites": [["Nb", "2a", 0, 0, 0], ["Mo", "4i", 0.2012, 0, 0.7964], ["Mo", "4i", 0.3978, 0, 0.5977]], "relaxed_in": "r²SCAN", "starting_structure": "a calculated one from the Alexandria database"}, "values": {"filled_shells": {"Nb 4d": {"electrons_per_atom": 4.2, "centre_eV": -2.41, "lower_mark_eV": -4.3, "upper_mark_eV": -0.8}, "Mo 4d": {"electrons_per_atom": 5.1, "centre_eV": -2.69, "lower_mark_eV": -4.4, "upper_mark_eV": -1.0}}, "states_at_the_fermi_level_per_eV_per_atom": 0.49, "mean_states_per_eV_per_atom_in_ranges_from_the_fermi_level": {"−1.5 to 0 eV": 0.9, "−0.3 to 0 eV": 0.5, "0 to 0.3 eV": 0.49, "0 to 1.5 eV": 0.79}, "shares_at_the_fermi_level_percent": {"Mo 4d": 68, "Nb 4d": 16, "the rest": 16}, "states_at_the_fermi_level_per_eV_per_atom_of_its_element": {"Nb 4d": 0.38, "Mo 4d": 0.42}}, "ground_state": {"method": "r²SCAN", "program": "our DFT code", "energy_above_hull_meV_per_atom": 14, "magnetic_order": "none"}, "notes_on_the_results": {"notes": ["Within 1.5 eV of the Fermi level the density of states, per eV and atom and averaged over about 0.1 eV, is highest (1.71) at −1.40 eV. Within 1.5 eV of the Fermi level it is lowest (0.49) at the Fermi level."]}, "run_times": {"this_property": ["Our DFT code, r²SCAN single point with density of states (5 atoms, 1,053 k-points, 6,144-point k-mesh for the density of states): 29 s on 16 vCPUs (AMD EPYC)."]}}